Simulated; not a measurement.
{"formula": "ZnAlAsS", "space_group": "R3m", "property": "point defect", "of": {"defect": "N on S's site"}, "method": {"name": "r²SCAN supercell at one k-point, searched from several starting structures in PBEsol, corrected for its size, and set against HSE06's band edges", "program": "VASP 6.6.1, with our DFT code for the band edges and the permittivity, and pydefect 0.10.1 for the correction", "known_error": "Twenty-four acceptors' levels were 0.26 eV from measured ones on average, and mostly too deep; formation energies were 0.5 eV off for Schottky and Frenkel pairs, nearly all in halides, and a like calculation of neutral oxygen vacancies was 0.8 eV off."}, "notes": ["Charges from +1 to −1 were calculated, in a supercell of 48 atoms whose images lie 10.4 Å apart. There, at one mean-value k-point, away from Γ, VASP relaxed ten defect structures with PBEsol, and then, with r²SCAN, the best at each charge that the defect held. A relaxation stops, often at its first step in the second functional, once it is predicted to gain under 4 meV more in the first or 8 meV in the second, and that gain is counted. One that runs out of steps may have up to 50 meV left. The size correction (after Kumagai and Oba) uses a static permittivity of 9.5 to 9.9 by axis.", "N₂ is taken as no richer than at 1000 K and 1 bar, and all else is at 0 K.", "Only the nearest neighbours are listed, so longer bonds may be left out.", "The remaining notes are on the crystal's structure and ground state.", "The gap in r²SCAN is typically 20 to 30% too narrow, by our tests."], "caution": "Some of these results are doubtful; see the notes after them.", "structure": {"cell": {"a": 3.932, "c": 19.068}, "sites": [["Zn", "3a", 0, 0, 0], ["Al", "3a", 0, 0, 0.4972], ["As", "3a", 0, 0, 0.8733], ["S", "3a", 0, 0, 0.3762]], "relaxed_in": "r²SCAN", "starting_structure": "a calculated one from the Alexandria database"}, "values": {"host_band_gap_eV": 2.27, "stable_charges": [0, -1], "transition_levels": [{"charges": "0/-1", "above_valence_band_eV": 0.08, "below_conduction_band_eV": 2.19, "kind": "shallow acceptor"}], "formation_energy_with_fermi_level_at_valence_band_top_eV": {"0": 3.14, "-1": 3.22}, "formation_energy_with_fermi_level_in_mid_gap_eV": 2.09, "growth_for_these_energies": {"favours_the_defect": "most", "chemical_potentials_from_elements_at_0_K_eV": {"N": -2.24, "S": -1.75}, "in_equilibrium_with": ["solid AlAs from the Materials Project", "solid ZnS from the Materials Project", "solid AlN from the Materials Project", "solid Zn₃As₂ from the Materials Project", "solid ZnAs₂ from the Materials Project"]}}, "ground_state": {"method": "r²SCAN", "program": "our DFT code", "energy_above_hull_meV_per_atom": 3, "magnetic_order": "none"}, "notes_on_the_results": {"notes": ["Aligned by the mean electrostatic potential, HSE06's valence-band top lies 0.27 eV below r²SCAN's, and its conduction-band bottom 0.19 eV above r²SCAN's, whose gap is 1.81 eV with the supercell's settings. Unless it is said below, a deep level stays put while those edges move, so its depth changes by that edge's shift.", "The level (0/−1) is shallow: no deeper state of its hole was found by a search that began in PBEsol, and a hydrogen-like model with a calculated band mass of 0.54 free-electron masses binds it by roughly 0.077 eV.", "At a charge of −1, it has 1 Al at 1.87 Å and 3 Zn at 2.02 Å, where S had 1 Al at 2.31 Å and 3 Zn at 2.41 Å.", "These energies put the crystal 3 meV per atom above its competing phases of other formulas, which is within the functional's error, so it is taken as level with them, which narrows the chemical potentials' range or fixes them.", "With the Fermi level at the valence-band top, the formation energy is 4.72 eV at a charge of +1. By these runs that charge is never stable, and in a larger cell the defect may not keep it."]}, "run_times": {"this_property": ["Our DFT code, r²SCAN single point (4 atoms, 108 k-points): 5 s on 4 vCPUs (AMD EPYC).", "Our DFT code, HSE06 single point (4 atoms, 108 k-points): 8 s on 16 vCPUs (AMD EPYC).", "Our DFT code, r²SCAN single point with band energies (4 atoms, 256 k-points, bands at 4 k-points): 6 s on 4 vCPUs (AMD EPYC).", "Our DFT code, r²SCAN DFPT Γ-point phonons, permittivity and Born charges with their ground state (4 atoms, 196 k-points, further k-points of its own for the field's response): 27 s on 4 vCPUs (AMD EPYC).", "pydefect, finite-size charge corrections, 9 runs: 2 s each on 4 vCPUs (AMD EPYC), summing to 18 s.", "Its runs, timed or not, include those on the perfect crystal, and any on an element, but not those behind its hull of competing phases."]}}